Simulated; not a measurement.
{"formula": "YInO3", "space_group": "P6_3cm", "property": "permittivity and refractive index", "units": {}, "notes": ["The starting structure is a measured one from the Crystallography Open Database, with 30 atoms in the primitive cell.", "A method without structure_from relaxed the crystal itself. Its time sums all of its runs on this crystal, with any search of magnetic orders. A method with structure_from starts from that ground state, whose runs its time leaves out, and so does one with relaxed_again_from, which then relaxes the crystal by its own method. Runs on elements and free atoms, which many crystals share, are mostly left out too. Machines differ, so like runs' times can differ severalfold. K-points are counted before symmetry."], "notes_on_several_methods": [{"methods": ["B3LYP", "HSE06", "HSE06+D3", "HSEsol", "PBE0", "r²SCAN0", "r²SCANh"], "note": "The force constants come from a coarser k-mesh than usual, and are corrected by the change that r²SCAN shows between the two."}], "calculated": {"the local density approximation": [{"method": "LDA", "program": "dft", "structure_from": "LDA", "calculation": "the dielectric response", "qualified_as": {"refractive index": "of the electrons alone, at long wavelengths", "birefringence": "of the electrons alone, at long wavelengths; in size"}, "values": {"static permittivity": 12.6, "electronic permittivity": 4.45, "refractive index": 2.11, "birefringence": 0.0348}, "details": {"static permittivity": "a mean over directions, with 12.8 along a and 12.2 along c of the calculated P6_3cm cell", "electronic permittivity": "a mean over directions, with 4.4 along a and 4.55 along c of the calculated P6_3cm cell", "refractive index": "a mean over directions, with 2.1 along a and 2.13 along c of the calculated P6_3cm cell"}, "vCPU_hours": 0.41, "longest_run": "LDA DFPT Γ-point phonons, permittivity and Born charges with their ground state (30 atoms, 75 k-points, further k-points of its own for the field's response): 93 s on 16 vCPUs (AMD EPYC)"}], "GGAs": [{"method": "BLYP", "program": "dft", "structure_from": "BLYP", "calculation": "the dielectric response", "qualified_as": {"refractive index": "of the electrons alone, at long wavelengths", "birefringence": "of the electrons alone, at long wavelengths; in size"}, "values": {"static permittivity": 14.6, "electronic permittivity": 4.43, "refractive index": 2.1, "birefringence": 0.0613}, "details": {"static permittivity": "a mean over directions, with 14.8 along a and 14.2 along c of the calculated P6_3cm cell", "electronic permittivity": "a mean over directions, with 4.34 along a and 4.6 along c of the calculated P6_3cm cell", "refractive index": "a mean over directions, with 2.08 along a and 2.14 along c of the calculated P6_3cm cell"}, "vCPU_hours": 1.2, "longest_run": "BLYP DFPT Γ-point phonons, permittivity and Born charges with their ground state (30 atoms, 75 k-points, further k-points of its own for the field's response): 4.3 min on 16 vCPUs (Intel Xeon)"}, {"method": "PBE", "program": "dft", "structure_from": "PBE", "calculation": "the dielectric response", "qualified_as": {"refractive index": "of the electrons alone, at long wavelengths", "birefringence": "of the electrons alone, at long wavelengths; in size"}, "values": {"static permittivity": 14.2, "electronic permittivity": 4.47, "refractive index": 2.11, "birefringence": 0.0471}, "details": {"static permittivity": "a mean over directions, with 14.4 along a and 13.7 along c of the calculated P6_3cm cell", "electronic permittivity": "a mean over directions, with 4.4 along a and 4.6 along c of the calculated P6_3cm cell", "refractive index": "a mean over directions, with 2.1 along a and 2.14 along c of the calculated P6_3cm cell"}, "vCPU_hours": 4.8, "longest_run": "PBE DFPT Γ-point phonons, permittivity and Born charges with their ground state (30 atoms, 75 k-points, 144-point k-mesh for the field's response in a reduced basis): 18 min on 16 vCPUs (Intel Xeon)"}, {"method": "PBEsol", "program": "dft", "structure_from": "PBEsol", "calculation": "the dielectric response", "qualified_as": {"refractive index": "of the electrons alone, at long wavelengths", "birefringence": "of the electrons alone, at long wavelengths; in size"}, "values": {"static permittivity": 13.3, "electronic permittivity": 4.49, "refractive index": 2.12, "birefringence": 0.0377}, "details": {"static permittivity": "a mean over directions, with 13.5 along a and 12.8 along c of the calculated P6_3cm cell", "electronic permittivity": "a mean over directions, with 4.44 along a and 4.6 along c of the calculated P6_3cm cell", "refractive index": "a mean over directions, with 2.11 along a and 2.15 along c of the calculated P6_3cm cell"}, "vCPU_hours": 0.39, "longest_run": "PBEsol DFPT Γ-point phonons, permittivity and Born charges with their ground state (30 atoms, 75 k-points, further k-points of its own for the field's response): 87 s on 16 vCPUs (AMD EPYC)"}, {"method": "revPBE", "program": "dft", "structure_from": "revPBE", "calculation": "the dielectric response", "qualified_as": {"refractive index": "of the electrons alone, at long wavelengths", "birefringence": "of the electrons alone, at long wavelengths; in size"}, "values": {"static permittivity": 15.0, "electronic permittivity": 4.45, "refractive index": 2.11, "birefringence": 0.0495}, "details": {"static permittivity": "a mean over directions, with 15.2 along a and 14.4 along c of the calculated P6_3cm cell", "electronic permittivity": "a mean over directions, with 4.38 along a and 4.59 along c of the calculated P6_3cm cell", "refractive index": "a mean over directions, with 2.09 along a and 2.14 along c of the calculated P6_3cm cell"}, "vCPU_hours": 0.44, "longest_run": "revPBE DFPT Γ-point phonons, permittivity and Born charges with their ground state (30 atoms, 75 k-points, further k-points of its own for the field's response): 99 s on 16 vCPUs (AMD EPYC)"}, {"method": "RPBE", "program": "dft", "structure_from": "RPBE", "calculation": "the dielectric response", "qualified_as": {"refractive index": "of the electrons alone, at long wavelengths", "birefringence": "of the electrons alone, at long wavelengths; in size"}, "values": {"static permittivity": 15.3, "electronic permittivity": 4.44, "refractive index": 2.11, "birefringence": 0.0508}, "details": {"static permittivity": "a mean over directions, with 15.6 along a and 14.6 along c of the calculated P6_3cm cell", "electronic permittivity": "a mean over directions, with 4.37 along a and 4.58 along c of the calculated P6_3cm cell", "refractive index": "a mean over directions, with 2.09 along a and 2.14 along c of the calculated P6_3cm cell"}, "vCPU_hours": 0.68, "longest_run": "RPBE DFPT Γ-point phonons, permittivity and Born charges with their ground state (30 atoms, 75 k-points, further k-points of its own for the field's response): 2.6 min on 16 vCPUs (Intel Xeon)"}], "GGAs with dispersion forces": [{"method": "PBE+D3", "program": "dft", "structure_from": "PBE+D3", "calculation": "the dielectric response", "qualified_as": {"refractive index": "of the electrons alone, at long wavelengths", "birefringence": "of the electrons alone, at long wavelengths; in size"}, "values": {"static permittivity": 13.6, "electronic permittivity": 4.44, "refractive index": 2.11, "birefringence": 0.0441}, "details": {"static permittivity": "a mean over directions, with 13.8 along a and 13.1 along c of the calculated P6_3cm cell", "electronic permittivity": "a mean over directions, with 4.38 along a and 4.56 along c of the calculated P6_3cm cell", "refractive index": "a mean over directions, with 2.09 along a and 2.14 along c of the calculated P6_3cm cell"}, "vCPU_hours": 2.6, "longest_run": "PBE+D3 DFPT Γ-point phonons, permittivity and Born charges with their ground state (30 atoms, 75 k-points, 144-point k-mesh for the field's response in a reduced basis): 9.9 min on 16 vCPUs (AMD EPYC)"}, {"method": "revPBE+D3", "program": "dft", "structure_from": "revPBE+D3", "calculation": "the dielectric response", "qualified_as": {"refractive index": "of the electrons alone, at long wavelengths", "birefringence": "of the electrons alone, at long wavelengths; in size"}, "values": {"static permittivity": 13.7, "electronic permittivity": 4.4, "refractive index": 2.1, "birefringence": 0.0437}, "details": {"static permittivity": "a mean over directions, with 13.9 along a and 13.2 along c of the calculated P6_3cm cell", "electronic permittivity": "a mean over directions, with 4.34 along a and 4.52 along c of the calculated P6_3cm cell", "refractive index": "a mean over directions, with 2.08 along a and 2.13 along c of the calculated P6_3cm cell"}, "vCPU_hours": 0.71, "longest_run": "revPBE+D3 DFPT Γ-point phonons, permittivity and Born charges with their ground state (30 atoms, 75 k-points, further k-points of its own for the field's response): 2.6 min on 16 vCPUs (AMD EPYC)"}], "meta-GGAs": [{"method": "r²SCAN", "program": "dft", "structure_from": "r²SCAN", "calculation": "the dielectric response", "qualified_as": {"refractive index": "of the electrons alone, at long wavelengths", "birefringence": "of the electrons alone, at long wavelengths; in size"}, "values": {"static permittivity": 12.6, "electronic permittivity": 4.05, "refractive index": 2.01, "birefringence": 0.0284}, "details": {"static permittivity": "a mean over directions, with 12.7 along a and 12.5 along c of the calculated P6_3cm cell", "electronic permittivity": "a mean over directions, with 4.01 along a and 4.13 along c of the calculated P6_3cm cell", "refractive index": "a mean over directions, with 2 along a and 2.03 along c of the calculated P6_3cm cell"}, "vCPU_hours": 0.91, "longest_run": "r²SCAN DFPT Γ-point phonons, permittivity and Born charges with their ground state (30 atoms, 75 k-points, further k-points of its own for the field's response): 14 min on 4 vCPUs (Intel Xeon Platinum 8375C)"}, {"method": "r²SCAN", "program": "dft", "structure_from": "r²SCAN+rVV10", "calculation": "the dielectric response", "qualified_as": {"refractive index": "of the electrons alone, at long wavelengths", "birefringence": "of the electrons alone, at long wavelengths; in size"}, "values": {"electronic permittivity": 4.05, "refractive index": 2.01, "birefringence": 0.0277}, "details": {"electronic permittivity": "a mean over directions, with 4.01 along a and 4.12 along c of the calculated P6_3cm cell", "refractive index": "a mean over directions, with 2 along a and 2.03 along c of the calculated P6_3cm cell"}, "vCPU_hours": 1.2, "longest_run": "r²SCAN+rVV10 finite-difference Γ-point phonons with their ground state (30 atoms, 75 k-points): 4.0 min on 16 vCPUs (AMD EPYC)", "time_is_shared_with": ["r²SCAN+rVV10"]}, {"method": "r²SCAN", "program": "dft", "structure_from": "r²SCAN+D4", "calculation": "the dielectric response", "qualified_as": {"refractive index": "of the electrons alone, at long wavelengths", "birefringence": "of the electrons alone, at long wavelengths; in size"}, "values": {"electronic permittivity": 4.05, "refractive index": 2.01, "birefringence": 0.0274}, "details": {"electronic permittivity": "a mean over directions, with 4.01 along a and 4.12 along c of the calculated P6_3cm cell", "refractive index": "a mean over directions, with 2 along a and 2.03 along c of the calculated P6_3cm cell"}, "vCPU_hours": 0.91, "longest_run": "r²SCAN+D4 finite-difference Γ-point phonons with their ground state (30 atoms, 75 k-points): 3.0 min on 16 vCPUs (AMD EPYC)", "time_is_shared_with": ["r²SCAN+D4"]}, {"method": "r²SCAN+D3", "program": "dft", "structure_from": "r²SCAN+D3", "calculation": "the dielectric response", "qualified_as": {"refractive index": "of the electrons alone, at long wavelengths", "birefringence": "of the electrons alone, at long wavelengths; in size"}, "values": {"static permittivity": 12.4, "electronic permittivity": 4.05, "refractive index": 2.01, "birefringence": 0.0273}, "details": {"static permittivity": "a mean over directions, with 12.5 along a and 12.3 along c of the calculated P6_3cm cell", "electronic permittivity": "a mean over directions, with 4.01 along a and 4.12 along c of the calculated P6_3cm cell", "refractive index": "a mean over directions, with 2 along a and 2.03 along c of the calculated P6_3cm cell"}, "vCPU_hours": 0.5, "longest_run": "r²SCAN+D3 DFPT Γ-point phonons, permittivity and Born charges with their ground state (30 atoms, 75 k-points, further k-points of its own for the field's response): 1.9 min on 16 vCPUs (AMD EPYC)"}, {"method": "r²SCAN+D4", "program": "dft", "structure_from": "r²SCAN+D4", "calculation": "the dielectric response", "values": {"static permittivity": 12.5}, "details": {"static permittivity": "a mean over directions, with 12.5 along a and 12.4 along c of the calculated P6_3cm cell"}, "vCPU_hours": 0.91, "longest_run": "r²SCAN+D4 finite-difference Γ-point phonons with their ground state (30 atoms, 75 k-points): 3.0 min on 16 vCPUs (AMD EPYC)", "time_is_shared_with": ["r²SCAN"]}, {"method": "r²SCAN+rVV10", "program": "dft", "structure_from": "r²SCAN+rVV10", "calculation": "the dielectric response", "values": {"static permittivity": 12.3}, "details": {"static permittivity": "a mean over directions, with 12.4 along a and 12.2 along c of the calculated P6_3cm cell"}, "vCPU_hours": 1.2, "longest_run": "r²SCAN+rVV10 finite-difference Γ-point phonons with their ground state (30 atoms, 75 k-points): 4.0 min on 16 vCPUs (AMD EPYC)", "time_is_shared_with": ["r²SCAN"]}], "hybrid functionals": [{"method": "B3LYP", "program": "dft", "structure_from": "B3LYP", "calculation": "the dielectric response", "qualified_as": {"refractive index": "of the electrons alone, at long wavelengths", "birefringence": "of the electrons alone, at long wavelengths; in size"}, "values": {"static permittivity": 13.1, "electronic permittivity": 3.82, "refractive index": 1.95, "birefringence": 0.0383}, "details": {"static permittivity": "a mean over directions, with 12.9 along a and 13.3 along c of the calculated P6_3cm cell", "electronic permittivity": "a mean over directions, with 3.77 along a and 3.92 along c of the calculated P6_3cm cell", "refractive index": "a mean over directions, with 1.94 along a and 1.98 along c of the calculated P6_3cm cell"}, "vCPU_hours": 13, "longest_run": "B3LYP DFPT Γ-point phonons with their ground state (30 atoms, 18 k-points): 20 min on 32 vCPUs (AMD EPYC)"}, {"method": "HSE06", "program": "dft", "structure_from": "HSE06", "calculation": "the dielectric response", "qualified_as": {"refractive index": "of the electrons alone, at long wavelengths", "birefringence": "of the electrons alone, at long wavelengths; in size"}, "values": {"static permittivity": 12.7, "electronic permittivity": 3.79, "refractive index": 1.95, "birefringence": 0.0268}, "details": {"static permittivity": "a mean over directions, with 12.6 along a and 12.8 along c of the calculated P6_3cm cell", "electronic permittivity": "a mean over directions, with 3.75 along a and 3.86 along c of the calculated P6_3cm cell", "refractive index": "a mean over directions, with 1.94 along a and 1.96 along c of the calculated P6_3cm cell"}, "vCPU_hours": 6.1, "longest_run": "HSE06 DFPT Γ-point phonons with their ground state (30 atoms, 18 k-points): 7.2 min on 32 vCPUs (Intel Xeon)"}, {"method": "HSE06+D3", "program": "dft", "structure_from": "HSE06+D3", "calculation": "the dielectric response", "qualified_as": {"refractive index": "of the electrons alone, at long wavelengths", "birefringence": "of the electrons alone, at long wavelengths; in size"}, "values": {"static permittivity": 12.0, "electronic permittivity": 3.78, "refractive index": 1.94, "birefringence": 0.0242}, "details": {"static permittivity": "a mean over directions, with 11.9 along a and 12.1 along c of the calculated P6_3cm cell", "electronic permittivity": "a mean over directions, with 3.75 along a and 3.84 along c of the calculated P6_3cm cell", "refractive index": "a mean over directions, with 1.94 along a and 1.96 along c of the calculated P6_3cm cell"}, "vCPU_hours": 13, "longest_run": "HSE06 DFPT permittivity and Born charges with their ground state (30 atoms, 18 k-points): 15 min on 32 vCPUs (Intel Xeon)"}, {"method": "HSEsol", "program": "dft", "structure_from": "HSEsol", "calculation": "the dielectric response", "qualified_as": {"refractive index": "of the electrons alone, at long wavelengths", "birefringence": "of the electrons alone, at long wavelengths; in size"}, "values": {"static permittivity": 12.1, "electronic permittivity": 3.82, "refractive index": 1.95, "birefringence": 0.0236}, "details": {"static permittivity": "a mean over directions, with 12 along a and 12.1 along c of the calculated P6_3cm cell", "electronic permittivity": "a mean over directions, with 3.79 along a and 3.88 along c of the calculated P6_3cm cell", "refractive index": "a mean over directions, with 1.95 along a and 1.97 along c of the calculated P6_3cm cell"}, "vCPU_hours": 19, "longest_run": "HSEsol DFPT Γ-point phonons with their ground state (30 atoms, 18 k-points): 29 min on 32 vCPUs (Intel Xeon)"}, {"method": "PBE0", "program": "dft", "structure_from": "PBE0", "calculation": "the dielectric response", "qualified_as": {"refractive index": "of the electrons alone, at long wavelengths", "birefringence": "of the electrons alone, at long wavelengths; in size"}, "values": {"static permittivity": 12.5, "electronic permittivity": 3.77, "refractive index": 1.94, "birefringence": 0.0259}, "details": {"static permittivity": "a mean over directions, with 12.5 along a and 12.7 along c of the calculated P6_3cm cell", "electronic permittivity": "a mean over directions, with 3.74 along a and 3.84 along c of the calculated P6_3cm cell", "refractive index": "a mean over directions, with 1.93 along a and 1.96 along c of the calculated P6_3cm cell"}, "vCPU_hours": 15, "longest_run": "PBE0 DFPT Γ-point phonons with their ground state (30 atoms, 18 k-points): 22 min on 32 vCPUs (AMD EPYC)"}, {"method": "r²SCAN0", "program": "dft", "structure_from": "r²SCAN0", "calculation": "the dielectric response", "qualified_as": {"refractive index": "of the electrons alone, at long wavelengths", "birefringence": "of the electrons alone, at long wavelengths; in size"}, "values": {"static permittivity": 11.8, "electronic permittivity": 3.61, "refractive index": 1.9, "birefringence": 0.0181}, "details": {"static permittivity": "a mean over directions, with 11.6 along a and 12.1 along c of the calculated P6_3cm cell", "electronic permittivity": "a mean over directions, with 3.58 along a and 3.65 along c of the calculated P6_3cm cell", "refractive index": "a mean over directions, with 1.89 along a and 1.91 along c of the calculated P6_3cm cell"}, "vCPU_hours": 25, "longest_run": "r²SCAN0 DFPT Γ-point phonons with their ground state (30 atoms, 18 k-points): 41 min on 32 vCPUs (Intel Xeon)"}, {"method": "r²SCANh", "program": "dft", "structure_from": "r²SCANh", "calculation": "the dielectric response", "qualified_as": {"refractive index": "of the electrons alone, at long wavelengths", "birefringence": "of the electrons alone, at long wavelengths; in size"}, "values": {"static permittivity": 12.3, "electronic permittivity": 3.84, "refractive index": 1.96, "birefringence": 0.0262}, "details": {"static permittivity": "a mean over directions, with 12.2 along a and 12.3 along c of the calculated P6_3cm cell", "electronic permittivity": "a mean over directions, with 3.81 along a and 3.91 along c of the calculated P6_3cm cell", "refractive index": "a mean over directions, with 1.95 along a and 1.98 along c of the calculated P6_3cm cell"}, "vCPU_hours": 15, "longest_run": "r²SCANh DFPT Γ-point phonons with their ground state (30 atoms, 18 k-points): 21 min on 32 vCPUs (AMD EPYC)"}]}}